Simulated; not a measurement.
{"property": "core-level binding energies and their shifts (XPS)", "surface": "bare Rh(111)", "species": "SiMeCl3 (trichloro(methyl)silane), adsorbed whole. 2 of its Cl are each bonded to 1 Rh of the surface.", "structure_from": "r²SCAN+rVV10 in our DFT code relaxed it, after a search with a learned potential. It's the lowest structure found in which the adsorbate stays whole, but the search also met a lower product of a reaction. In that functional it lies at -0.84 eV from the clean slab and the free adsorbate.", "series": ["Core levels after adsorption of the methylchlorosilanes on bare Rh(111), changing the number of Cl", "Core levels after adsorption of SiMeCl3 on the close-packed faces of bare metals, changing the metal"], "slab": "The slab was cut from the bulk crystal, with 4 atomic layers. The lowest 2 are held at the bulk's places. Here its cell has 64 Rh, Si, C, 3 H and 3 Cl in all, on 0.99 nm², which makes 1.01 of the added species per nm².", "definition": "A binding energy is the energy that takes one electron out of that atom's core shell, with the other electrons relaxed and the nuclei held, as in the main line of an X-ray photoelectron spectrum (XPS). It counts from the Fermi level. For a shift from a gas, the clean face's work function is added. A shift is this line less the other, so that a positive one is a higher binding energy. Its initial-state part is the change in the depth of the shell's Kohn–Sham level without a hole, and its final-state part is the rest, which is negative where the hole is better screened. Satellites, multiplets and vibrations are left out.", "method": "Plane-wave PAW DFT in VASP 6.6.1, in r²SCAN, RPBE and PBEsol, all on that one structure, with a cutoff of 450 eV, real-space projectors, Gaussian smearing of 0.15 eV, a Γ-centred 3×3 mesh, and the Coulomb kernel cut off across the vacuum. The PAW files are Rh, Si_GW, C, H and Cl_GW. Each energy is the difference of two self-consistent total energies, with and without the hole (ΔSCF). The hole is spherical and has no spin, and the rest of the core is frozen. The runs have no spin. The electron goes to the Fermi level. Our own classical correction, for a charge and its mirror image with the calculated dipole, takes out the repulsion of the hole's periodic images. Charges are Bader's, from critic2, and count the hole's own. They're only a rough guide to a shift, since a hole makes its atom's basin swell, and the border between two atoms of one element moves easily. So a species' gain of Bader electrons overstates what the hole draws from the slab, most of all where its atom is bonded to the surface. A bond here is a distance within about 0.4 Å of the sum of two covalent radii.", "scale": "The calculation gives only differences, so each functional is made to match one measured line of each element, which no shift depends on: Si 2p3/2 at 107.1 eV in SiH4 gas (our estimate from the 107.3 eV that Ozaki et al., 2016 give for Si 2p, which we take for the doublet's centre); Cl 2p3/2 at 207.39 eV in HCl gas (as given by Beach, 1985); C 1s at 290.84 eV in CH4 gas (as given by Wang and Chong, 2025); Rh 3d5/2 at 307.2 eV from the Fermi level in rhodium (as given by the X-Ray Data Booklet).", "known_errors": "Our lab check was on faces of metals, clean and with atoms or small molecules. r²SCAN missed 19 measured shifts of the substrate's own top atoms by 0.07 eV on average, or 20% of their mean size (RPBE by 0.06 eV and PBEsol by 0.06 eV), and by 0.1 at most, and had the right sign in 15 of the 15 of 0.2 eV or more. It missed 34 binding energies by 0.20 eV on average, or 0.05% (RPBE by 0.26 eV and PBEsol by 0.27 eV), and by 0.7 at most. In a change of those from one species or surface to another it missed by 0.29 eV, or 23% of the changes' mean size. That met our own marks. It had no case like this one, with such a species on this sort of substrate, so these values' errors may be larger. On the molecules by which we chose the PAW files, r²SCAN's shifts differed on average from those of all-electron PySCF, whose whole core relaxes, by 0.18 eV for Si (7%; 6 molecules; 0.11 eV in the final-state part alone), 0.09 eV for Cl (3%; 7 molecules; 0.03 eV in the final-state part alone) and 0.05 eV for C (1%; 10 molecules; 0.03 eV in the final-state part alone). No all-electron calculation has tested the frozen core of Rh. In tests on Al, Cu or Ru, a line moved by 0.02 eV on average and 0.07 at most with the holes twice as far apart, at the same coverage (6 holes, in PBEsol); by 0.01 eV on average and 0.02 at most with a finer k-mesh (6 holes, in PBEsol); by 0.04 eV on average and 0.14 at most with a cutoff of 600 eV and exact projectors (6 holes, in r²SCAN). At the top of a tall species the holes' distance moved one by 0.11 eV. No thicker slab of a metal was tested. No shift of a surface species from a free molecule was checked against measurements, and such a one also has the error of the face's vacuum level. The lines are for this coverage, and include the field of the species in the other cells. In three PBEsol tests outside metals, a quarter of the coverage moved a line by 0.14 to 0.37 eV, or 14 to 27% of the species' change to the vacuum level. A line also depends on its structure: bonds 0.02 Å shorter moved one molecule's Hf 4f by 0.22 eV.", "substrate": {"about": "Its own lines are of a hole in a supercell of 64 atoms of the bulk crystal, at the slab's calculated lattice. The scales' crystals have lattices of their own, so even a pure metal's line can differ a little from the one that sets its scale.", "binding_energy_eV": {"Rh 3d5/2": {"r²SCAN": 307.22, "RPBE": 307.22, "PBEsol": 307.22}}, "clean_face's_work_function_eV": {"r²SCAN": 5.14, "RPBE": 4.97, "PBEsol": 5.29}, "work_function_with_the_species_in_r²SCAN_eV": 4.33}, "lines": [{"line": "Si 2p3/2", "atom": "Si1", "which_is": "Si in SiMeCl3, bonded to C and 3 Cl", "atoms_like_it_with_itself": 1, "bond_lengths_ang": {"C": [1.83], "Cl": [2.03, 2.07, 2.07]}, "height_over_the_clean_face's_outermost_heavy_atom_ang": 3.6, "binding_energy_eV": {"r²SCAN": 102.89, "RPBE": 102.65, "PBEsol": 102.56}, "shifts": [{"from": "free SiMeCl3's Si bonded to C and 3 Cl", "eV": {"r²SCAN": -1.13, "RPBE": -1.31, "PBEsol": -1.16}, "initial-state_part_in_r²SCAN_eV": 1.18, "final-state_part_in_r²SCAN_eV": -2.31}], "in_r²SCAN": {"bader_charge_without_and_with_the_hole_e": [2.83, 1.91], "species'_gain_of_bader_electrons_with_the_hole": 0.67, "correction_for_the_hole's_images_already_included_eV": -0.04}}, {"line": "Cl 2p3/2", "atom": "Cl2", "which_is": "Cl in SiMeCl3, bonded to Si, and to Rh of the surface", "atoms_like_it_with_itself": 2, "bond_lengths_ang": {"Si": [2.07], "surface Rh": [2.61]}, "height_over_the_clean_face's_outermost_heavy_atom_ang": 2.7, "binding_energy_eV": {"r²SCAN": 200.24, "RPBE": 200.15, "PBEsol": 200.04}, "shifts": [{"from": "free SiMeCl3's Cl bonded to Si", "eV": {"r²SCAN": -0.9, "RPBE": -1.06, "PBEsol": -0.93}, "initial-state_part_in_r²SCAN_eV": 1.59, "final-state_part_in_r²SCAN_eV": -2.49}], "in_r²SCAN": {"bader_charge_without_and_with_the_hole_e": [-0.72, -0.11], "species'_gain_of_bader_electrons_with_the_hole": 0.42, "correction_for_the_hole's_images_already_included_eV": -0.05}}, {"line": "C 1s", "atom": "C3", "which_is": "C in SiMeCl3, bonded to 3 H and Si", "atoms_like_it_with_itself": 1, "bond_lengths_ang": {"H": [1.09, 1.09, 1.1], "Si": [1.83]}, "height_over_the_clean_face's_outermost_heavy_atom_ang": 3.5, "binding_energy_eV": {"r²SCAN": 284.62, "RPBE": 284.59, "PBEsol": 284.46}, "shifts": [{"from": "free SiMeCl3's C bonded to 3 H and Si", "eV": {"r²SCAN": -1.14, "RPBE": -1.27, "PBEsol": -1.18}, "initial-state_part_in_r²SCAN_eV": 0.92, "final-state_part_in_r²SCAN_eV": -2.06}], "in_r²SCAN": {"bader_charge_without_and_with_the_hole_e": [-0.79, -1.48], "species'_gain_of_bader_electrons_with_the_hole": 0.39, "correction_for_the_hole's_images_already_included_eV": -0.11}}, {"line": "Cl 2p3/2", "atom": "Cl4", "which_is": "Cl in SiMeCl3, bonded to Si", "atoms_like_it_with_itself": 1, "bond_lengths_ang": {"Si": [2.03]}, "height_over_the_clean_face's_outermost_heavy_atom_ang": 5.5, "doubt": "With a hole in every cell the work function is under 2 eV, so the species probably draws too many electrons. In one such test, putting the holes twice as far apart cut those by 30%, and the line by 0.11 eV. The hole draws much of an electron from the slab, although it lies over 4 Å above the surface. That state may be weak in a spectrum, whose main line would then lie higher.", "binding_energy_eV": {"r²SCAN": 200.6, "RPBE": 200.48, "PBEsol": 200.33}, "shifts": [{"from": "free SiMeCl3's Cl bonded to Si", "eV": {"r²SCAN": -0.54, "RPBE": -0.74, "PBEsol": -0.65}, "initial-state_part_in_r²SCAN_eV": 1.12, "final-state_part_in_r²SCAN_eV": -1.66}], "in_r²SCAN": {"bader_charge_without_and_with_the_hole_e": [-0.74, -0.1], "species'_gain_of_bader_electrons_with_the_hole": 0.59, "correction_for_the_hole's_images_already_included_eV": -0.24}}, {"line": "Rh 3d5/2", "atom": "Rh5", "which_is": "surface Rh bonded to 9 Rh, and to Cl of the species", "atoms_like_it_with_itself": 2, "bond_lengths_ang": {"Rh": "2.68 to 2.71", "species Cl": [2.62]}, "height_over_the_clean_face's_outermost_heavy_atom_ang": 0.1, "binding_energy_eV": {"r²SCAN": 306.83, "RPBE": 306.82, "PBEsol": 306.84}, "shifts": [{"from": "the substrate's own line", "eV": {"r²SCAN": -0.39, "RPBE": -0.4, "PBEsol": -0.38}, "initial-state_part_in_r²SCAN_eV": -0.44, "final-state_part_in_r²SCAN_eV": 0.05}], "in_r²SCAN": {"bader_charge_without_and_with_the_hole_e": [0.01, -0.1], "correction_for_the_hole's_images_already_included_eV": 0.0}}], "agreement_of_the_functionals": {"shifts_whose_sign_they_agree_on": 5, "shifts_whose_sign_they_disagree_on": 0, "their_mean_span": "0.14 eV, or 17% of the shifts' mean size"}, "clean_face's_top_atoms'_binding_energies_in_r²SCAN_eV": ["Rh bonded to 9 Rh, 0.0 Å deep: 306.79", "Rh bonded to 12 Rh, 2.2 Å deep: 307.41"], "structure": {"about": "In Å, with z along the outward normal. The atoms with lines are numbered, and the rest of the species and the slab's nearest atoms follow.", "cell_ang": [[10.714, 0.0, 0.0], [-5.357, 9.279, 0.0], [0.0, 0.0, 22.0]], "atoms": ["Si1 0.00 0.00 0.00", "Cl2 -1.55 1.02 -0.91", "C3 1.58 0.92 -0.09", "Cl4 -0.57 -0.32 1.93", "Rh5 0.07 -1.53 -3.51", "H 1.47 1.90 0.38", "H 1.88 1.07 -1.14", "H 2.37 0.36 0.41", "Cl 0.11 -1.85 -0.91", "Rh 1.42 0.81 -3.58", "Rh -1.28 0.82 -3.50", "Rh -1.27 -0.75 -5.69", "Rh 1.41 -3.85 -3.58", "Rh 0.07 -3.07 -5.72", "Rh 1.40 -0.75 -5.71", "Rh 2.76 -1.52 -3.58", "Rh -1.28 -3.85 -3.58", "Rh -2.64 -1.53 -3.58", "Rh 4.08 0.80 -3.58", "Rh -2.61 -6.16 -3.57", "Rh 2.73 -6.14 -3.58"]}, "run_times": ["the ground state of a slab in VASP, in PBEsol and then RPBE and then r²SCAN (72 atoms): 1,523 s on 16 vCPUs (AMD EPYC).", "a core hole of a slab in VASP, in PBEsol and then RPBE and then r²SCAN, 5 runs (72 atoms): 1,651 to 2,416 s each on 16 vCPUs (AMD EPYC, Intel Xeon)."]}